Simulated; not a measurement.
{"formula": "K2NaLiO2", "space_group": "Ibam", "property": "spin–orbit splittings at the band edges", "method": {"name": "r²SCAN with spin–orbit coupling", "program": "dft", "known_error": "In our tests on 11 semiconductors with no atom heavier than tellurium, r²SCAN's split-off energies were typically 5% under the measured ones (in Carrier and Wei, arXiv:cond-mat/0403409), while its gaps are usually too narrow, and its spin splittings have had only one test against measurement (Sakano et al., arXiv:1205.3005)."}, "notes": ["The bands, and so the gap, were made self-consistent with spin–orbit coupling, with no atom moved.", "The crystal has an inversion, which with time reversal keeps every level twofold, so no band's spins are split.", "Coordinates of k are in the reciprocal axes of the conventional cell.", "The remaining notes are on the crystal's structure and ground state.", "The gap in r²SCAN is typically 20 to 30% too narrow, by our tests."], "values": {"r²SCAN_gap_without_the_coupling_eV": 3.44, "r²SCAN_gap_with_the_coupling_eV": 3.44, "valence_top_at": "zone-boundary point k = (0, 1, 0)", "conduction_bottom_at": "Γ", "valence_spin_splitting_meV": 0, "valence_spin_splitting_coefficient_α_eV_Å": 0, "conduction_spin_splitting_meV": 0, "conduction_spin_splitting_coefficient_α_eV_Å": 0}, "structure": {"cell": {"a": 5.483, "b": 12.019, "c": 5.309}, "sites": [["K", "8j", 0.2264, 0.3233, 0], ["Na", "4a", 0, 0, 0.25], ["Li", "4b", 0.5, 0, 0.25], ["O", "8j", 0.2202, 0.5926, 0]], "relaxed_in": "r²SCAN", "starting_structure": "a calculated one from the Alexandria database"}, "ground_state": {"method": "r²SCAN", "program": "dft", "energy_above_hull_meV_per_atom": 32, "magnetic_order": "none"}, "notes_on_the_results": {"notes": ["Without the coupling, neither edge is a threefold level that lies clear of the other bands, so no split-off energy is given."]}, "run_times": {"this_property": ["r²SCAN+SOC single point with band energies (12 atoms, 72 k-points, with a search for the band edges over many further k-points): 12 s on 16 vCPUs (Intel Xeon)."]}}